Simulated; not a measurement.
{"step": "C2H5* → CH3CH* + H*", "face": "RhAl(110)", "about": "Part of a network of reactions for the thermal atomic layer deposition of RhAl on itself. The slab was cut from the crystal at rev-vdW-DF2's lattice (a = 2.990 Å), and is 6.4 Å thick, with its lowest 50% of atoms held and Al and Rh outermost. In rev-vdW-DF2 it had the lowest surface energy of 8 endings of 5 low-index faces that aren't polar, each in its smallest cell, at chemical potentials midway between those of the film's equilibria with its two neighbouring solids. In rev-vdW-DF2's tests of this slab with Cl, CO and an adatom, a finer k-mesh than the energies' moved an energy of adsorption by up to 0.04 eV (2.3%), a wider cell (where the site was the same) by 0.009 eV (0.5%), and more held layers by 0.06 eV (3.7%), where the percentages are of those energies' mean size.", "method": "Plane-wave PAW DFT in our DFT code. rev-vdW-DF2 made the structures and vibrations, from starts that learned potentials proposed, and r²SCAN+rVV10, optB88-vdW and RPBE are single points on those structures. optB88-vdW is close kin to rev-vdW-DF2, so their agreement shows little, and RPBE has no dispersion, so it binds large fragments too weakly. A star marks what is adsorbed. Each fragment is alone in its cell on a clean face, where a film that grows is crowded and rough. Energies are electronic, with no zero-point energy unless they say so. The slab is Al32Rh32, with its lowest 32 atoms held, in a cell of 1.01 nm² by 22.5 Å, with a dipole correction. Its k-mesh is 2×2 shifted for structures and 3×3 for energies, which are extrapolated from a Gaussian smearing of 0.2 eV. Each energy had a search for lower electronic states. rev-vdW-DF2's also tested for a magnet, and the other methods have spin only where it found one. Wavenumbers are with the slab held still, so by the reduced mass the stretch of a bond to one of its atoms is too low, by up to about half where that atom is much the lighter. Reactants and products are each at their lowest found, and apart, from runs that aren't among those timed here. Atoms count as bonded within 1.22 times the sum of their covalent radii plus 0.1 Å, and hollows of different stacking aren't told apart.", "search": "The learned potential PET-MAD began 18 scans and 40 guesses with the bonds half made, and refined the lowest, which it also tried at 24 other places. Another learned potential climbed from 32 copies of the lowest tops. DFT tried 3 of the lowest paths, and a lower one may exist. Moves between sites and conformers are taken to be faster than the step. One calculator jumped between all these structures, which is the likely cause of any warning on its trajectory's energy.", "known_errors": ["Against 15 barriers of small molecules on Ru, Rh, Ir and NiAl, derived from measurements (three are those of functionals that match molecular beams, one of them RPBE), the mean absolute error was 0.41 eV (46% of the mean size) in rev-vdW-DF2, 0.50 (55%) in r²SCAN+rVV10, 0.35 (39%) in optB88-vdW and 0.16 (18%) in RPBE. On average rev-vdW-DF2 put the 7 from the gas 0.56 eV (77%) too low, the 5 splittings on the surface 0.29 eV (31%) too low and the 3 recombinations 0.28 eV (22%) too high. In rev-vdW-DF2, 29 differences between them of over 0.2 eV (0.87 on average) were 58% off, and 86% had the right sign. So rev-vdW-DF2 missed our pass mark (0.2 eV and 25%, with differences under 50% off and 85% right in sign). RPBE met it. Trends between faces are barely tested. No measured case had a halogen, a precursor or a large ligand, or was on Mo or a silicide.", "A random 162 steps were searched again on PET-MAD alone, about three times as hard and from another seed. In rev-vdW-DF2 its top was over 0.1 eV lower (about 14% of a typical barrier) in 24, and that much higher in 11. Only 10 of the lower ones were converged saddles that lead to the products, and those were at most 0.5 eV lower.", "As a test of the program alone, VASP made r²SCAN+rVV10 single points on the same structures for 1099 steps of smaller fragments without spin. Its barriers differed from our DFT code's by a mean 0.004 eV (0.6% of their mean size), and by at most 0.03."], "outcome": "The top is a saddle that was converged on DFT's forces, with a negative curvature along its mode. DFT relaxations from its two sides gave the structures before and after it. Those could stop at 0.05 eV/Å, so either may be a shelf and no true minimum.", "top_above_the_reactants_eV": {"rev-vdW-DF2": 0.55, "r²SCAN+rVV10": 0.5, "optB88-vdW": 0.67, "RPBE": 0.69, "range": "0.19 eV, 32% of their mean size (0.17 eV without RPBE)"}, "reaction_energy_eV": {"rev-vdW-DF2": 0.09, "r²SCAN+rVV10": 0.01, "optB88-vdW": 0.22, "RPBE": 0.26, "range": "0.25 eV, 172% of their mean size (0.21 eV without RPBE)", "signs": "too near zero to tell"}, "rates": {"about": "By transition-state theory, at kT/h over the highest in free energy of the top and the two sides, with no tunnelling, diffusion or count of equivalent paths. Where two fragments meet, a constant is per site, and is to be multiplied by both coverages. The adsorbate's atoms vibrate harmonically on a rigid slab, with imaginary modes and those under 50 cm⁻¹ raised to that, which understates the entropy of what is loosely bound.", "°C": [200, 300, 400], "forward": {"rev-vdW-DF2_zero_point_change_to_the_top_eV": -0.15, "rev-vdW-DF2_prefactor_over_the_top_at_300_°C_per_s": "1.6e+12", "log10_rate_constant_per_s": {"rev-vdW-DF2": [7.9, 8.7, 9.2], "r²SCAN+rVV10": [8.4, 9.1, 9.6], "optB88-vdW": [6.5, 7.6, 8.3], "RPBE": [6.4, 7.4, 8.2], "range": [2.0, 1.7, 1.4], "range_without_RPBE": [1.9, 1.5, 1.3]}}, "backward": {"rev-vdW-DF2_zero_point_change_to_the_top_eV": 0.02, "rev-vdW-DF2_prefactor_over_the_top_at_300_°C_per_s": "1.5e+13", "log10_rate_constant_per_s": {"rev-vdW-DF2": [8.1, 9.0, 9.6], "r²SCAN+rVV10": [7.7, 8.7, 9.4], "optB88-vdW": [8.1, 9.0, 9.7], "RPBE": [8.3, 9.2, 9.9], "range": [0.6, 0.5, 0.5], "range_without_RPBE": [0.4, 0.3, 0.3]}}}, "in_rev-vdW-DF2": {"apart": {"C2H5*": "C to 1 Rh", "CH3CH*": "C to 1 Al and 2 Rh; H to 1 Al", "H*": "H to 1 Al and 2 Rh"}, "along_the_path": {"before": {"eV_against_the_top_on_the_structures_mesh": -0.61, "parting_C1–H2_Å": 1.1, "bonded": "C to 1 Rh"}, "top": {"eV_against_the_top_on_the_structures_mesh": 0.0, "parting_C1–H2_Å": 1.68, "bonded": "C to 1 Al and 2 Rh; H to 1 Rh"}, "after": {"eV_against_the_top_on_the_structures_mesh": -0.43, "parting_C1–H2_Å": 3.03, "bonded": "C to 1 Al and 2 Rh; H to 2 Rh; H to 1 Al"}}, "at_the_top": {"bonds_to_the_slab_Å": {"C1–Rh(s)": [2.16, 2.21], "C1–Al(s)": [2.38], "H2–Rh(s)": [1.63]}, "own_bonds_Å": {"C1–H3": 1.12, "C1–C4": 1.53, "C4–H5": 1.1, "C4–H6": 1.1, "C4–H7": 1.1}, "bader_charge_e": -0.41, "bader_charges_e": {"C1": -0.38, "H2": -0.04, "H3": -0.06, "C4": 0.05, "H5": 0.01, "H6": 0.02, "H7": -0.01}, "work_function_eV": {"clean": 5.05, "with_it": 4.61}, "d_band_centre_of_the_bonded_atoms_when_clean_eV": -1.61, "largest_move_of_a_slab_atom_Å": 0.2, "wavenumbers_cm-1": "711i 65 145 215 250 283 425 448 908 951 993 1009 1333 1350 1414 1423 1880 2702 2908 2973 3000", "structure_Å": "C1 0.00 0.00 1.55; H2 0.83 1.46 1.58; H3 0.91 -0.54 1.93; C4 -0.81 0.27 2.82; H5 -0.20 0.75 3.60; H6 -1.17 -0.69 3.22; H7 -1.69 0.91 2.63; Al(s) 1.42 -1.00 -0.07; Rh(s) -1.16 -0.80 -0.09; Rh(s) 0.44 1.51 0.00"}}, "run_times": ["a search for a fragment's poses with the learned potential PET-MAD (71 atoms): 97 s on 16 vCPUs (AMD EPYC).", "a search for a step's saddles with the learned potential PET-MAD (71 atoms): 265 s on 16 vCPUs (Intel Xeon).", "rev-vdW-DF2 search for a saddle and its ends in our DFT code, with the learned potential PET-MAD choosing the steps (71 atoms): 745 s on 16 vCPUs (Intel Xeon).", "rev-vdW-DF2 relaxation of a slab in our DFT code (64 atoms): 21 s on 16 vCPUs (AMD EPYC).", "rev-vdW-DF2 single point on a slab in our DFT code, with a search for lower electronic states, 3 runs (64 to 71 atoms): 12 to 139 s each on 16 vCPUs (AMD EPYC).", "r²SCAN+rVV10 single point on a slab in our DFT code, with a search for lower electronic states, 2 runs (64 to 71 atoms): 55 to 148 s each on 16 vCPUs (AMD EPYC, Intel Xeon).", "optB88-vdW single point on a slab in our DFT code, with a search for lower electronic states, 2 runs (64 to 71 atoms): 19 to 29 s each on 16 vCPUs (AMD EPYC).", "RPBE single point on a slab in our DFT code, with a search for lower electronic states, 2 runs (64 to 71 atoms): 16 to 21 s each on 16 vCPUs (AMD EPYC).", "searches for saddles and their ends with a learned potential, and not DFT (71 atoms): 22 s on one shared H100.", "rev-vdW-DF2 force constants of an adsorbate by finite differences in our DFT code, 2 runs (71 atoms): 130 to 455 s each on 16 vCPUs (AMD EPYC, Intel Xeon)."]}